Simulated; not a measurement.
{"formula": "Sr16Cu8O23", "space_group": "P-1", "property": "band gap", "method": {"name": "HSE06, without phonons or spin–orbit coupling", "program": "dft", "known_error": "In our tests on nine magnetic oxides of copper, HSE06's gap was always wider than the measured one, by 1.4 eV on average."}, "notes": ["Whether the gap is direct is left open, since the calculated cell is nearly 8 copies of a smaller one, whose bands it folds together.", "Excitations within a partly filled d shell can absorb light far below this gap.", "The remaining notes are on the crystal's structure and ground state.", "r²SCAN binds monovalent Cu in oxides too weakly against divalent Cu and the metal, by about 0.1 eV for each Cu atom in our test against measurement. So it makes Cu₂O unstable against CuO and Cu, though the real one is stable.", "r²SCAN can choose the wrong magnetic order, or give one to a crystal that really has none."], "structure": {"cell": {"a": 6.832, "b": 10.105, "c": 11.248, "alpha": 106.57, "beta": 98.12, "gamma": 105.87}, "sites": [["Sr", "2i", 0.0305, 0.7411, 0.3748], ["Sr", "2i", 0.0927, 0.3861, 0.3775], ["Sr", "2i", 0.1553, 0.8632, 0.1251], ["Sr", "2i", 0.2065, 0.5093, 0.1283], ["Sr", "2i", 0.2818, 0.9914, 0.8742], ["Sr", "2i", 0.3418, 0.6412, 0.8713], ["Sr", "2i", 0.4054, 0.1138, 0.6255], ["Sr", "2i", 0.4657, 0.7612, 0.6229], ["Cu", "2i", 0.0668, 0.0653, 0.3763], ["Cu", "2i", 0.1869, 0.1862, 0.1255], ["Cu", "2i", 0.3218, 0.3208, 0.8793], ["Cu", "2i", 0.4394, 0.4379, 0.6271], ["O", "1a", 0, 0, 0], ["O", "2i", 0.0472, 0.7372, 0.8742], ["O", "2i", 0.1052, 0.4021, 0.8845], ["O", "2i", 0.1156, 0.1163, 0.7457], ["O", "2i", 0.168, 0.8562, 0.6223], ["O", "2i", 0.2059, 0.5153, 0.6255], ["O", "2i", 0.253, 0.2511, 0.5017], ["O", "2i", 0.3012, 0.9861, 0.3755], ["O", "2i", 0.3265, 0.6394, 0.3727], ["O", "2i", 0.3731, 0.3739, 0.2483], ["O", "2i", 0.4183, 0.1069, 0.1256], ["O", "2i", 0.4474, 0.7461, 0.1157]], "relaxed_in": "r²SCAN", "starting_structure": "a calculated one from the Materials Project"}, "values": {"band_gap_eV": 2.59, "gap_type": null, "least_direct_gap_eV": null, "sizes_of_the_largest_moments_within_atomic_spheres_μB": {"Cu": 0.64}}, "ground_state": {"method": "r²SCAN", "program": "dft", "energy_above_hull_meV_per_atom": 17, "band_gap_eV": 0.96, "magnetic_order": "antiferromagnetic"}, "run_times": {"this_property": ["HSE06 single point with band energies (47 atoms, 12 k-points, bands at 9 k-points, spin-polarised): 4.5 min on 32 vCPUs (AMD EPYC)."]}}